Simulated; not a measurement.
{"formula": "La5Ru2Sn", "space_group": "I4/mcm", "property": "surface energy and work function", "of": {"face": "(1 1 0)", "termination": "half a plane of La4Ru2, with Ru at 1.70 Å beneath it as cut"}, "method": {"name": "r²SCAN on a slab", "program": "dft", "known_error": "In our r²SCAN tests, work functions were 0.2 eV too low on average and up to 0.7 (37 faces of 16 crystals), and five elements' mean surface energies within 21% of measurement; compounds' are untested."}, "notes": ["The surface stress is rough: in our test on one face of a metal, it went from 0.8 to 1.9 N/m with the mesh and the thickness.", "The cut leaves half of one plane on each side, and a face that ends in a whole plane can have very different values.", "The cut breaks 12.3 La–La (3.54 to 3.96 Å), 12.3 La–Ru (3.07 to 3.12 Å), 4.9 La–Sn (3.46 Å) and 2.5 Ru–Ru (3.39 Å) bonds per nm², for the two new faces together.", "The slab is bare and stoichiometric. A learned potential (PET-OMat) chose its cut and starting positions, from which r²SCAN relaxed it, with its middle held. A reconstruction may have been missed, and no other thickness was tried.", "The values leave out spin–orbit coupling."], "structure": {"cell": {"a": 8.04, "c": 14.301}, "sites": [["La", "4c", 0, 0, 0], ["La", "16l", 0.162, 0.662, 0.1305], ["Ru", "8h", 0.3509, 0.8509, 0], ["Sn", "4a", 0, 0, 0.25]], "relaxed_in": "r²SCAN", "starting_structure": "a calculated one from the Alexandria database", "slab": {"atoms": 32, "thickness_A": 11.4, "surface_cell": {"a": 9.13, "b": 9.13, "gamma": 103.0}}}, "values": {"surface_energy_J_per_m2": 0.88, "work_function_eV": 2.58, "tensile_surface_stress_averaged_over_directions_N_per_m": 0.3, "outer_atoms_move_out_from_slab_middle_A": {"Ru": -0.2, "La": -0.16}}, "ground_state": {"method": "r²SCAN", "program": "dft", "energy_above_hull_meV_per_atom": 30, "magnetic_order": "none"}, "notes_on_the_results": {"notes": ["Another cut of this face gives 0.89 J/m², as the mean of its two sides.", "Another cut of this face gives 0.87 J/m², as the mean of its two sides."]}, "run_times": {"this_property": ["The learned potential PET-OMat, first guess at the structure, which DFT may not use (16 atoms): 10 s on 4 vCPUs (AMD EPYC).", "The learned potential PET-OMat, screening and relaxations of candidate slabs, 3 runs (at most 112 atoms): from 78 s (1 face) to 6.2 min (13 faces) on 16 vCPUs (AMD EPYC), summing to 9.2 min.", "r²SCAN relaxation in a fixed cell, 7 runs (cell with vacuum): from 40 s (32 atoms, 16 k-points, 8 steps) to 8.3 min (64 atoms, 12 k-points, 10 steps) on 16 vCPUs, summing to 18 min.", "r²SCAN single point, 11 runs: from 23 s (32 atoms, 49 k-points, cell with vacuum) to 4.2 min (32 atoms, 240 k-points) on 16 vCPUs, summing to 19 min.", "Together these used 12 vCPU-hours.", "These runs were for 7 cuts of its faces together."]}}